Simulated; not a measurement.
{"property": "hyperfine couplings of a paramagnetic defect, as ESR and ENDOR would see them", "host": "wurtzite GaN", "formula": "GaN", "defect": "F on a site of N", "symbol": "F_N", "charge": 1, "spin_S": "1/2", "method": "Every coupling is calculated by DFT, and not measured, in the plane-wave PAW program VASP 6.6.1 (a patched build), with the tensors as in Szász, Hornos, Marsman and Gali (Phys. Rev. B 88, 075202). Each is under its method's name: the screened hybrid HSE06; DD-PBE0, an unscreened hybrid with a share of 1/ε∞ = 0.184 of exact exchange (with ε∞ from r²SCAN in our DFT code); the meta-GGA r²SCAN; or the GGA PBEsol. With less exact exchange a trapped carrier tends to spread further. The cell has 156 sites, on r²SCAN's lattice from our DFT code, with one mean-value k-point, a cutoff of 405 eV and the PAW files F, Ga_d_GW and N. The starting structure and the spin came from an earlier search over sites, shapes and spins, in r²SCAN and HSE06 in our DFT code. HSE06 relaxed it at that spin, aiming at forces under 0.05 eV/Å. Each method was then made self-consistent at that one structure and spin, from HSE06's orbitals. To show the one k-point's error, which is probably smaller in the hybrids, PBEsol was also run on a 2×2×2 Monkhorst–Pack mesh. The contact term includes VASP's perturbative term for the core's polarisation at F and N, which VASP finds with a GGA's potential in every method. It leaves out the frozen core's polarisation at Ga. The calculation is scalar-relativistic, with no spin–orbit coupling, and so has no g shift and no orbital term. It has no vibrations either. Nuclear spins, moments and abundances are from EasySpin's table, after Stone (IAEA INDC(NDS)-0658 and 0650).", "lab_check": "For nuclei other than transition-metal guests' own, the method passed its check against 73 measured couplings of 45 centres: HSE06's median error in a coupling's size was 7%, with 65 within 30%. DD-PBE0's was 7%, r²SCAN's 10% and PBEsol's 19%. HSE06's median error in 16 measured quadrupole couplings' sizes was 8%, and 58 of 71 centres had the point group of their source's model. Signs weren't checked, and many of the measured values were read from abstracts or from others' tables. Another 8 measured centres have no finished calculation.", "known_error": "In tests in HSE06 on a few centres, the largest coupling of the atom with the most spin changed by up to 7% in a cell twice as large (5 centres, in SiC, AlN, Si₃N₄ and HfO₂), by up to 3% with a higher cutoff and finer grids (9 centres), and by under 1% when relaxed further (10). In the first two of those tests, weaker couplings changed by up to 11% and 6%. All of those were at the Γ point. For five more centres in smaller cells of InGaZnO₄, In₂O₃ and ZnO, three of them at a mean-value point, the higher cutoff and finer grids changed none by over 4%. In narrower gaps the spin reaches further, and the errors are larger: for Se⁺ in Si, in PBEsol, 512 sites on a mesh changed the nearest Si's coupling by about 20%, and a weaker one by over a factor of two. Each PAW file was tested on a few small radicals or free ions, against all-electron X2C in PySCF in the same functional, with the coupling's operator by our own code. Each isotope below has VASP's error in a for the worst test with s-like spin, and for the worst with pure p or d spin, whose a comes from polarisation alone, where there was such a test. Those errors are percentages of the all-electron HSE06 value, and a positive one lies on the side away from zero. With p or d spin, much of r²SCAN's and PBEsol's difference from HSE06 in a is this error in the core's treatment, so b and the atoms' spins compare the functionals more fairly. The field gradients weren't tested in that way. Quadrupole couplings of B, Zn, Ga, Ge and In may be somewhat off. Searching 61 defects again, with three times the random moves, found a lower state at 7 of their 183 stable charges (4%).", "definitions": "Couplings are for H = S·A·I, with the state's whole spin S, and include the sign of the isotope's magnetic moment. The isotropic part a is the contact term. The axial part b is half of the dipolar principal value of largest size, so an axial tensor has a + 2b along its axis and a − b across it. At g = 2, 28.0 MHz splits a line by 1 mT. Vzz is the electric field gradient's principal value of largest size, and η is |Vxx − Vyy|/|Vzz|. In the methods other than HSE06, b and Vzz are from the principal values whose axes lie nearest to HSE06's. An atom's spin is the net spin, in electrons, of all the space that is nearer to it than to any other atom, so a vacancy's is shared among its neighbours. The parts by angular momentum are those within its PAW sphere, which misses much of a diffuse orbital and can take in some of a neighbour's. Places are in Å from the defect's middle. They and the axes are in the Cartesian frame of the primitive cell below. A small v is a vacancy.", "notes": ["In the search this charge was never the lowest, at any Fermi level in the gap, so it would be seen only out of equilibrium, as after light or irradiation."], "structure_in_HSE06": {"in_words": "One F lies 0.62 Å from a 4-fold site of N, with 3 Ga at 2.05 to 2.07 Å.", "atoms_as_element_x_y_z_spin": ["F 0.00 0.00 0.00 0.14", "Ga 0.47 -0.28 -1.97 0.02", "Ga 0.47 1.76 0.96 0.04", "Ga -1.29 -1.30 0.96 0.04", "Ga 2.15 -1.26 0.96 0.36"]}, "spin_on_all_atoms_by_element": {"HSE06": {"F": 0.14, "Ga": 0.52, "N": 0.35}, "DD-PBE0": {"F": 0.13, "Ga": 0.51, "N": 0.36}, "r²SCAN": {"F": 0.13, "Ga": 0.5, "N": 0.37}, "PBEsol": {"F": 0.12, "Ga": 0.48, "N": 0.39}, "PBEsol on the mesh": {"F": 0.12, "Ga": 0.48, "N": 0.39}}, "isotopes": {"¹⁹F": {"I": "1/2", "γ/2π_MHz/T": 40.078, "natural_abundance_percent": 100.0, "tests_on_radicals": {"with s-like spin": {"all_electron_a_in_HSE06_MHz": 999, "VASP's_error_percent": {"HSE06": -1, "r²SCAN": 7, "PBEsol": 0}}, "with pure p spin": {"all_electron_a_in_HSE06_MHz": 153, "VASP's_error_percent": {"HSE06": 32, "r²SCAN": 205, "PBEsol": 59}}, "VASP's_error_in_b_in_HSE06_percent": 1}}, "⁶⁹Ga": {"I": "3/2", "γ/2π_MHz/T": 10.248, "Q_barn": 0.171, "natural_abundance_percent": 60.108, "tests_on_radicals": {"with s-like spin": {"all_electron_a_in_HSE06_MHz": 1783, "VASP's_error_percent": {"HSE06": -1, "r²SCAN": -3, "PBEsol": 0}}, "with pure p spin": {"all_electron_a_in_HSE06_MHz": -310, "VASP's_error_percent": {"HSE06": 22, "r²SCAN": 31, "PBEsol": 5}}, "VASP's_error_in_b_in_HSE06_percent": -2}}, "¹⁴N": {"I": "1", "γ/2π_MHz/T": 3.078, "Q_barn": 0.02044, "natural_abundance_percent": 99.632, "tests_on_radicals": {"with s-like spin": {"all_electron_a_in_HSE06_MHz": 127, "VASP's_error_percent": {"HSE06": 2, "r²SCAN": 13, "PBEsol": 5}}, "with pure p spin": {"all_electron_a_in_HSE06_MHz": 26.2, "VASP's_error_percent": {"HSE06": 6, "r²SCAN": 67, "PBEsol": 22}}, "VASP's_error_in_b_in_HSE06_percent": 3}}}, "about_the_shells": "No symmetry was imposed on the runs. The approximate point group has those of the crystal's operations that keep the nearby atoms within 0.07 Å (0.2 Å in a flexible network, if its bonds match), and the main spins and their couplings within 15%, in HSE06 or on a mesh if one was run. Spins and tensors are averaged over it, since the supercell and its k-point often have less symmetry than the defect. Where they split like nuclei by more than that, the group found is too low. A shell is the nuclei of one element that lie about as far from the defect's middle and whose principal values match within about 5% of the largest, by symmetry or by chance. Its values are their mean, and its place, neighbours and axis are those of one of them. Only the defect's own atoms, those with the most spin and the most strongly coupled are given, and none that lies nearly as close to the defect's image in the next cell. The values are for one frozen structure, whose spin can be gathered on fewer atoms than ESR finds. A real centre that hops or tunnels between like distortions shows their average, and one on another of the host's sites may differ.", "approximate_point_group": "Cs", "shells": [{"nucleus": "¹⁹F", "count": 1, "role": "the defect's own", "place_Å": "0.00 0.00 0.00", "from_the_nearest_atom_with_the_most_spin_Å": 2.67, "neighbours": "3 Ga at 2.05 to 2.07 Å", "spin_on_each_atom": {"HSE06": 0.136, "DD-PBE0": 0.134, "r²SCAN": 0.128, "PBEsol": 0.125, "PBEsol on the mesh": 0.125}, "spin_in_its_sphere_in_HSE06": {"s": 0.015, "p": 0.03}, "isotropic_a_MHz": {"HSE06": 1537, "DD-PBE0": 1528, "r²SCAN": 1415, "PBEsol": 1461, "PBEsol on the mesh": 1467}, "core's_part_of_a_in_HSE06_MHz": -23.7, "axial_b_MHz": {"HSE06": 88.3, "DD-PBE0": 86.7, "r²SCAN": 88.7, "PBEsol": 77.5, "PBEsol on the mesh": 77.6}, "principal_values_in_HSE06_MHz": [1713, 1449, 1447], "axis_of_b_in_HSE06": "0.76 -0.44 0.48"}, {"nucleus": "⁶⁹Ga", "count": 1, "role": "the one with the most spin in HSE06", "place_Å": "2.15 -1.26 0.96", "neighbours": "3 N at 1.95 Å", "spin_on_each_atom": {"HSE06": 0.36, "DD-PBE0": 0.347, "r²SCAN": 0.355, "PBEsol": 0.297, "PBEsol on the mesh": 0.297}, "spin_in_its_sphere_in_HSE06": {"s": 0.092, "p": 0.134, "d": 0.004}, "isotropic_a_MHz": {"HSE06": 1783, "DD-PBE0": 1725, "r²SCAN": 1863, "PBEsol": 1484, "PBEsol on the mesh": 1482}, "axial_b_MHz": {"HSE06": 84.8, "DD-PBE0": 82.3, "r²SCAN": 84.8, "PBEsol": 70.4, "PBEsol on the mesh": 70.4}, "principal_values_in_HSE06_MHz": [1953, 1698, 1698], "axis_of_b_in_HSE06": "0.83 -0.48 0.29", "quadrupole_coupling_eQVzz/h_MHz": {"HSE06": 30.5, "DD-PBE0": 32.2, "r²SCAN": 29.5, "PBEsol": 38.4, "PBEsol on the mesh": 38.3}, "η_in_HSE06": 0.03}, {"nucleus": "⁶⁹Ga", "count": 2, "place_Å": "-1.29 -1.30 0.96", "from_the_nearest_atom_with_the_most_spin_Å": 3.44, "neighbours": "3 N at 1.90 to 1.91 Å and 1 F at 2.07 Å", "spin_on_each_atom": {"HSE06": 0.037, "DD-PBE0": 0.037, "r²SCAN": 0.033, "PBEsol": 0.038, "PBEsol on the mesh": 0.038}, "spin_in_its_sphere_in_HSE06": {"s": 0.003, "p": 0.013, "d": 0.002}, "isotropic_a_MHz": {"HSE06": 56.2, "DD-PBE0": 63.2, "r²SCAN": 69.6, "PBEsol": 88.6, "PBEsol on the mesh": 89.8}, "axial_b_MHz": {"HSE06": 9.14, "DD-PBE0": 9.4, "r²SCAN": 8.28, "PBEsol": 9.76, "PBEsol on the mesh": 9.79}, "principal_values_in_HSE06_MHz": [74.5, 47.5, 46.7], "axis_of_b_in_HSE06": "0.91 0.35 -0.21", "quadrupole_coupling_eQVzz/h_MHz": {"HSE06": 75.6, "DD-PBE0": 75.1, "r²SCAN": 74.5, "PBEsol": 72.6, "PBEsol on the mesh": 72.5}, "η_in_HSE06": 0.05}, {"nucleus": "⁶⁹Ga", "count": 2, "place_Å": "3.69 -3.99 0.91", "from_the_nearest_atom_with_the_most_spin_Å": 3.13, "neighbours": "4 N at 1.94 to 1.95 Å", "spin_on_each_atom": {"HSE06": 0.009, "DD-PBE0": 0.009, "r²SCAN": 0.009, "PBEsol": 0.009, "PBEsol on the mesh": 0.01}, "spin_in_its_sphere_in_HSE06": {"s": 0.003, "p": 0.004, "d": 0.002}, "isotropic_a_MHz": {"HSE06": 66.0, "DD-PBE0": 68.6, "r²SCAN": 75.5, "PBEsol": 75.3, "PBEsol on the mesh": 77.2}, "axial_b_MHz": {"HSE06": 2.98, "DD-PBE0": 2.98, "r²SCAN": 3.11, "PBEsol": 2.75, "PBEsol on the mesh": 2.79}, "principal_values_in_HSE06_MHz": [72.0, 63.3, 62.8], "axis_of_b_in_HSE06": "0.88 -0.15 0.45", "quadrupole_coupling_eQVzz/h_MHz": {"HSE06": -3.27, "DD-PBE0": -3.32, "r²SCAN": -3.29, "PBEsol": -3.5, "PBEsol on the mesh": -3.49}, "η_in_HSE06": 0.64}, {"nucleus": "¹⁴N", "count": 1, "place_Å": "2.11 -1.22 2.91", "from_the_nearest_atom_with_the_most_spin_Å": 1.95, "neighbours": "4 Ga at 1.94 to 1.95 Å", "spin_on_each_atom": {"HSE06": 0.072, "DD-PBE0": 0.072, "r²SCAN": 0.074, "PBEsol": 0.066, "PBEsol on the mesh": 0.067}, "spin_in_its_sphere_in_HSE06": {"s": 0.011, "p": 0.042}, "isotropic_a_MHz": {"HSE06": 31.6, "DD-PBE0": 31.0, "r²SCAN": 33.8, "PBEsol": 28.0, "PBEsol on the mesh": 27.7}, "core's_part_of_a_in_HSE06_MHz": -2.67, "axial_b_MHz": {"HSE06": 3.23, "DD-PBE0": 3.21, "r²SCAN": 3.35, "PBEsol": 2.83, "PBEsol on the mesh": 2.9}, "principal_values_in_HSE06_MHz": [38.1, 28.5, 28.2], "axis_of_b_in_HSE06": "0.42 -0.24 0.87", "quadrupole_coupling_eQVzz/h_MHz": {"HSE06": -0.13, "DD-PBE0": -0.14, "r²SCAN": -0.14, "PBEsol": -0.2, "PBEsol on the mesh": -0.2}, "η_in_HSE06": 0.66}, {"nucleus": "¹⁴N", "count": 2, "place_Å": "3.70 -0.29 0.27", "from_the_nearest_atom_with_the_most_spin_Å": 1.95, "neighbours": "4 Ga at 1.94 to 1.95 Å", "spin_on_each_atom": {"HSE06": 0.058, "DD-PBE0": 0.059, "r²SCAN": 0.06, "PBEsol": 0.056, "PBEsol on the mesh": 0.055}, "spin_in_its_sphere_in_HSE06": {"s": 0.008, "p": 0.034}, "isotropic_a_MHz": {"HSE06": 23.8, "DD-PBE0": 23.5, "r²SCAN": 26.0, "PBEsol": 21.6, "PBEsol on the mesh": 21.8}, "core's_part_of_a_in_HSE06_MHz": -2.17, "axial_b_MHz": {"HSE06": 2.62, "DD-PBE0": 2.63, "r²SCAN": 2.74, "PBEsol": 2.41, "PBEsol on the mesh": 2.38}, "principal_values_in_HSE06_MHz": [29.1, 21.3, 21.2], "axis_of_b_in_HSE06": "0.99 0.07 -0.13", "quadrupole_coupling_eQVzz/h_MHz": {"HSE06": -0.12, "DD-PBE0": -0.13, "r²SCAN": -0.13, "PBEsol": -0.17, "PBEsol on the mesh": -0.18}, "η_in_HSE06": 0.61}, {"nucleus": "¹⁴N", "count": 2, "place_Å": "-1.11 -1.20 2.85", "from_the_nearest_atom_with_the_most_spin_Å": 3.77, "neighbours": "4 Ga at 1.91 to 1.97 Å", "spin_on_each_atom": {"HSE06": 0.017, "DD-PBE0": 0.017, "r²SCAN": 0.016, "PBEsol": 0.018, "PBEsol on the mesh": 0.018}, "spin_in_its_sphere_in_HSE06": {"s": 0.002, "p": 0.009}, "isotropic_a_MHz": {"HSE06": 6.86, "DD-PBE0": 7.1, "r²SCAN": 7.03, "PBEsol": 7.95, "PBEsol on the mesh": 7.98}, "core's_part_of_a_in_HSE06_MHz": -0.52, "axial_b_MHz": {"HSE06": 0.73, "DD-PBE0": 0.74, "r²SCAN": 0.76, "PBEsol": 0.69, "PBEsol on the mesh": 0.71}, "principal_values_in_HSE06_MHz": [8.31, 6.14, 6.11], "axis_of_b_in_HSE06": "-0.58 -0.19 0.79", "quadrupole_coupling_eQVzz/h_MHz": {"HSE06": 0.44, "DD-PBE0": 0.44, "r²SCAN": 0.45, "PBEsol": 0.41, "PBEsol on the mesh": 0.41}, "η_in_HSE06": 0.59}, {"nucleus": "¹⁴N", "count": 1, "place_Å": "2.08 -1.21 -2.33", "from_the_nearest_atom_with_the_most_spin_Å": 3.29, "neighbours": "4 Ga at 1.90 to 1.98 Å", "spin_on_each_atom": {"HSE06": 0.015, "DD-PBE0": 0.016, "r²SCAN": 0.015, "PBEsol": 0.016, "PBEsol on the mesh": 0.017}, "spin_in_its_sphere_in_HSE06": {"s": 0.002, "p": 0.007}, "isotropic_a_MHz": {"HSE06": 5.28, "DD-PBE0": 5.49, "r²SCAN": 5.5, "PBEsol": 6.38, "PBEsol on the mesh": 5.89}, "core's_part_of_a_in_HSE06_MHz": -0.44, "axial_b_MHz": {"HSE06": 0.62, "DD-PBE0": 0.63, "r²SCAN": 0.65, "PBEsol": 0.59, "PBEsol on the mesh": 0.64}, "principal_values_in_HSE06_MHz": [6.53, 4.68, 4.64], "axis_of_b_in_HSE06": "-0.49 0.28 0.83", "quadrupole_coupling_eQVzz/h_MHz": {"HSE06": 0.46, "DD-PBE0": 0.46, "r²SCAN": 0.47, "PBEsol": 0.43, "PBEsol on the mesh": 0.43}, "η_in_HSE06": 0.78}], "agreement_between_methods": {"about": "Each is against HSE06. The overlap is 1 − Σ|s − s′|/Σ(|s| + |s′|) over all atoms, and is 1 where their spins are the same. The counts and the mean are over the shells above that have a principal value of 5 MHz or more in HSE06, and the mean is of the changes' sizes, in the principal value whose axis lies nearest to that of HSE06's largest.", "DD-PBE0": {"overlap_of_the_atoms'_spins": 0.98, "shells_with_the_same_sign_of_a": "8 of 8", "same_strongest_shell": true, "mean_change_in_the_largest_principal_value_percent": 3}, "r²SCAN": {"overlap_of_the_atoms'_spins": 0.97, "shells_with_the_same_sign_of_a": "8 of 8", "same_strongest_shell": true, "mean_change_in_the_largest_principal_value_percent": 8}, "PBEsol": {"overlap_of_the_atoms'_spins": 0.91, "shells_with_the_same_sign_of_a": "8 of 8", "same_strongest_shell": true, "mean_change_in_the_largest_principal_value_percent": 16}}, "host_crystal": {"space_group": "P6_3mc", "primitive_cell_Å": ["3.1839 0.0000 0.0000", "-1.5920 2.7574 0.0000", "0.0000 0.0000 5.1846"], "supercell_matrix": [[3, -1, 1], [-2, -3, 2], [1, -2, -2]], "nearest_image_Å": 12.6}, "run_times": ["a rough start in PBEsol or PBEsol+U, an HSE06 relaxation, and the couplings in HSE06 and then in the three other methods, and in PBEsol on a mesh, in VASP (156 atoms): 10,647 s on 32 vCPUs (AMD EPYC)."]}